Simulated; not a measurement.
{"material": "amorphous SiO₂/largely crystalline HfO₂ with an oxide layer of Pm", "family": "dipole layers between amorphous silica and largely crystalline hafnia", "design": {"dopant": "Pm", "codopant": null, "share": 50}, "added_cations_1e14_per_cm2": {"Pm": 7.26}, "method": "Learned potentials made this structure. NEP89 quenched the two films, and PET-MAD relaxed them, and then, with every mass set to 25 u, melted the middle of the stack at 5000 K, held it at 3200 K for 4.5 ps, cooled it to 1400 K in 9 ps and then to 100 K, and relaxed it. r²SCAN in our DFT code at 500 eV (PAW, Γ point, dipole correction) then relaxed it for up to 12 steps, towards 0.12 eV/Å. Atoms tagged 0 stayed where the potentials put them, and those tagged 2 moved as one body. The undoped stacks' and crystalline oxides' values were calculated beforehand in our DFT code, with the same PAW files. A threshold shift is the vacuum step of a blank, which is the same stack with a layer of HfO₂, less this stack's. The learned potential is poor for open 4f shells, so it melted La in place of Pm, and only the DFT relaxation tells the two apart. There Pm is trivalent, with its 4f electrons held in the core, so their levels are left out of the gap.", "check_against_measurements": "This method missed its check: for six elements, differences between mean shifts were 0.32 V off, where 0.25 was allowed and predicting no change gives 0.44. That supports a large change's direction, and not its size. The other quantities are unchecked. No measured shift was compared for Pm.", "limits": "There is no silicon channel, gate metal or fixed charge, and the layer was put at the interface by hand. The potentials have no explicit long-range electrostatics. PET-MAD's energies favour large dipoles more than r²SCAN's do, so it probably exaggerates differences between layers. The slab's free faces can set its gap. The melt's height is fixed by an assumed volume for each oxide, which the added thickness mostly repeats.", "note": "This is one small glass. Its step scatters from glass to glass by 0.6 to 1.2 V, depending on the layer, so only the mean of many is a prediction. A state's shares are as our DFT code divides it among the atoms, and another division would give other shares.", "caution": "Some of these results are doubtful; see the notes after them.", "zero_of_the_shifts": "The blank only adds HfO₂ to HfO₂, which should shift nothing, yet its vacuum step lies 0.26 ± 0.05 V from that of the stack with no layer, for an unknown cause. So the zero of these shifts is unsure by about that much, and those from the blank were mostly more negative than the measured ones.", "threshold_shift_of_all_cells_V": {"mean": -0.532, "standard_error": 0.08, "cells": 127, "mean_from_the_stack_with_no_layer": -0.267}, "r2SCAN": {"vacuum_step_hafnia_less_silica_eV": -0.843, "slab_gap_eV": 4.119, "highest_filled_state_shares": {"Si": 0.0, "O": 0.95, "Hf": 0.04, "Pm": 0.01}, "lowest_empty_state_shares": {"Si": 0.05, "O": 0.55, "Hf": 0.26, "Pm": 0.14}, "threshold_shift_V": -1.09, "largest_force_left_eV_per_angstrom": 0.868, "dopants": {"Pm": {"effective_coordination_number": 5.24, "oxygen_bond_angstrom": 2.378, "share_of_its_oxygens_on_Si": 0.39, "share_of_its_oxygens_on_Hf": 0.73}}, "Si_O_Si_bridges": 39, "oxygens_on_one_Si": 18, "O_O_bonds": 0}, "structure_from_the_learned_potentials": {"cell_angstrom": [10.5, 10.5, 30.0], "elements": "Si O O O O Si Si O O O Si O Si O O Si Si O Si Si O O O O O O O Si O O Si O O O O O O O Si O Si Si O O Si O Si O O O O Si O O O O Si O O O Si O O Si O O Si O O Si Si Si O Hf Hf O O O O O O O O Hf O Hf O O O O O Hf O Hf O Hf O O O O O Hf Hf O O Hf Hf O O O O O Hf Hf O O O O Hf Hf O O O O Hf Hf O O O O Hf Hf O O Hf Hf O Hf Hf O O O Hf O O O O O O O Pm O O Pm Pm O Pm O O Pm Pm Pm Pm O", "tags": "00000101101101110010101010110010110000110110010101101101111000011010010022122212111111222121212112212111221211122211112212211211122222211221221111111111111111111111", "positions_angstrom": [[2.89, 8.423, 6.057], [7.888, 6.806, 6.406], [8.286, 2.009, 7.384], [9.665, 8.575, 5.91], [4.387, 8.602, 5.482], [8.072, 1.255, 14.983], [6.776, 9.222, 8.939], [4.384, 3.929, 9.696], [1.836, 6.883, 12.609], [8.072, 8.752, 8.075], [1.835, 1.783, 12.053], [0.028, 6.156, 10.66], [1.938, 3.24, 7.124], [7.172, 0.162, 9.499], [6.224, 5.376, 13.068], [9.325, 5.214, 10.128], [1.843, 8.073, 8.599], [3.144, 2.26, 6.645], [7.666, 6.046, 12.67], [1.388, 6.0, 6.599], [5.871, 2.014, 10.835], [4.971, 0.527, 5.892], [2.895, 1.932, 17.081], [1.742, 9.541, 5.7], [9.776, 3.64, 10.085], [8.966, 5.626, 8.594], [8.138, 5.421, 11.218], [7.649, 5.83, 17.523], [0.643, 9.047, 8.057], [0.4, 2.81, 6.82], [9.83, 2.033, 10.291], [2.182, 4.626, 6.362], [4.919, 8.275, 12.548], [6.414, 1.028, 14.735], [7.006, 9.18, 5.647], [5.868, 2.868, 6.337], [1.496, 6.551, 8.131], [10.315, 5.756, 6.302], [4.013, 2.55, 18.025], [6.308, 8.298, 10.177], [8.16, 8.385, 6.481], [7.039, 0.883, 10.914], [3.912, 4.198, 18.135], [10.125, 0.452, 6.43], [8.85, 5.644, 6.97], [1.527, 2.584, 13.427], [0.329, 9.528, 6.52], [0.395, 1.554, 11.373], [4.987, 1.571, 8.396], [9.081, 0.344, 14.097], [4.086, 6.899, 15.277], [9.874, 1.693, 7.401], [8.456, 1.607, 11.06], [6.579, 10.224, 11.992], [2.157, 7.042, 5.622], [7.505, 7.707, 12.449], [6.302, 8.569, 11.79], [2.49, 5.282, 10.738], [8.653, 5.975, 13.931], [5.635, 9.435, 7.812], [4.702, 1.822, 6.803], [6.578, 3.609, 8.698], [3.113, 8.473, 7.674], [1.521, 6.599, 11.083], [8.135, 0.87, 16.589], [1.97, 3.516, 8.709], [2.819, 3.874, 10.028], [10.328, 1.296, 8.886], [8.047, 4.34, 6.506], [5.441, 2.749, 9.442], [7.188, 3.207, 7.228], [5.518, 9.542, 6.199], [3.523, 2.06, 22.69], [0.022, 0.59, 24.083], [3.673, 7.6, 20.029], [7.018, 2.06, 22.695], [5.267, 4.547, 24.46], [5.273, 6.988, 24.511], [0.574, 9.263, 15.227], [5.274, 9.797, 24.456], [6.556, 6.002, 16.278], [5.482, 1.948, 17.58], [3.468, 9.592, 19.223], [3.548, 0.45, 20.627], [6.41, 9.453, 18.376], [10.429, 4.166, 20.274], [0.019, 4.588, 22.503], [0.017, 7.311, 22.698], [0.028, 9.839, 22.499], [1.66, 0.854, 20.884], [1.775, 9.794, 24.454], [5.298, 7.639, 16.593], [3.52, 4.588, 22.504], [3.67, 4.316, 20.364], [0.02, 2.062, 22.697], [7.086, 6.399, 20.688], [3.973, 7.188, 18.028], [3.52, 7.309, 22.7], [8.768, 4.547, 24.459], [8.38, 0.535, 20.098], [7.025, 7.307, 22.692], [0.663, 0.435, 14.269], [2.263, 5.764, 17.649], [1.686, 4.457, 16.123], [1.774, 1.736, 24.507], [3.523, 0.59, 24.081], [6.279, 0.065, 16.789], [8.766, 6.992, 24.518], [8.306, 8.182, 20.763], [10.372, 2.48, 18.945], [9.022, 6.552, 17.069], [3.526, 9.834, 22.5], [7.021, 5.841, 24.087], [8.769, 3.177, 22.985], [5.427, 8.361, 20.9], [6.901, 6.642, 18.707], [5.002, 5.943, 20.52], [0.478, 5.06, 18.506], [7.019, 0.592, 24.086], [8.77, 8.427, 22.983], [4.524, 9.587, 16.173], [1.768, 4.544, 24.459], [8.774, 9.8, 24.451], [1.359, 7.503, 17.534], [2.442, 2.773, 15.272], [1.77, 8.425, 22.983], [3.616, 2.207, 19.551], [1.879, 8.177, 20.867], [1.773, 3.622, 20.905], [5.268, 1.74, 24.513], [5.27, 3.18, 22.985], [5.273, 8.425, 22.984], [1.764, 6.986, 24.512], [7.021, 9.837, 22.502], [0.016, 5.84, 24.088], [6.907, 9.715, 20.29], [2.507, 5.918, 19.706], [1.771, 3.178, 22.983], [3.518, 5.839, 24.09], [8.333, 2.853, 14.89], [8.768, 1.74, 24.512], [7.022, 4.585, 22.504], [10.408, 0.802, 20.03], [8.89, 3.068, 20.932], [2.28, 0.308, 12.519], [0.499, 1.772, 15.718], [5.607, 0.707, 20.541], [2.769, 2.639, 11.073], [5.374, 3.404, 20.936], [4.099, 3.637, 14.545], [2.124, 9.756, 17.143], [6.937, 8.777, 15.814], [7.774, 4.214, 17.72], [4.387, 10.302, 13.811], [10.486, 7.568, 19.507], [2.66, 0.617, 14.982], [3.853, 6.02, 13.275], [0.276, 9.86, 18.777], [1.984, 7.918, 10.191], [9.964, 3.514, 16.819], [6.334, 3.981, 15.068], [9.005, 7.953, 15.173], [7.034, 2.514, 19.709], [8.928, 5.659, 20.331]]}, "structure_after_r2SCAN": {"cell_angstrom": [10.5, 10.5, 30.0], "elements": "Si O O O O Si Si O O O Si O Si O O Si Si O Si Si O O O O O O O Si O O Si O O O O O O O Si O Si Si O O Si O Si O O O O Si O O O O Si O O O Si O O Si O O Si O O Si Si Si O Hf Hf O O O O O O O O Hf O Hf O O O O O Hf O Hf O Hf O O O O O Hf Hf O O Hf Hf O O O O O Hf Hf O O O O Hf Hf O O O O Hf Hf O O O O Hf Hf O O Hf Hf O Hf Hf O O O Hf O O O O O O O Pm O O Pm Pm O Pm O O Pm Pm Pm Pm O", "tags": "00000101101101110010101010110010110000110110010101101101111000011010010022122212111111222121212112212111221211122211112212211211122222211221221111111111111111111111", "positions_angstrom": [[2.89, 8.423, 6.057], [7.888, 6.806, 6.406], [8.286, 2.009, 7.384], [9.665, 8.575, 5.91], [4.387, 8.602, 5.482], [8.159, 1.596, 14.79], [6.776, 9.222, 8.939], [4.399, 3.905, 9.646], [1.984, 6.804, 12.572], [8.072, 8.752, 8.075], [2.009, 1.873, 11.983], [0.108, 6.13, 10.663], [1.938, 3.24, 7.124], [7.196, 0.162, 9.494], [6.401, 5.475, 13.207], [9.386, 5.206, 10.123], [1.843, 8.073, 8.599], [3.144, 2.26, 6.645], [7.816, 6.108, 12.632], [1.388, 6.0, 6.599], [5.957, 2.046, 10.829], [4.971, 0.527, 5.892], [3.415, 1.963, 16.832], [1.742, 9.541, 5.7], [9.858, 3.633, 10.129], [8.966, 5.626, 8.594], [8.155, 5.444, 11.158], [7.97, 5.914, 17.383], [0.643, 9.047, 8.057], [0.4, 2.81, 6.82], [9.948, 2.015, 10.319], [2.182, 4.626, 6.362], [5.009, 8.343, 12.681], [6.513, 1.339, 14.544], [7.006, 9.18, 5.647], [5.868, 2.868, 6.337], [1.496, 6.551, 8.131], [10.315, 5.756, 6.302], [4.482, 2.7, 17.784], [6.261, 8.338, 10.194], [8.16, 8.385, 6.481], [7.12, 0.904, 10.902], [4.359, 4.343, 17.763], [10.125, 0.452, 6.43], [8.85, 5.644, 6.97], [1.521, 2.411, 13.453], [0.329, 9.528, 6.52], [0.603, 1.458, 11.286], [4.987, 1.571, 8.396], [9.185, 0.915, 13.739], [4.075, 6.604, 15.292], [9.874, 1.693, 7.401], [8.561, 1.577, 11.051], [6.634, 10.26, 11.992], [2.157, 7.042, 5.622], [7.579, 7.755, 12.384], [6.344, 8.613, 11.81], [2.688, 5.584, 10.443], [9.023, 6.12, 13.682], [5.635, 9.435, 7.812], [4.702, 1.822, 6.803], [6.578, 3.609, 8.698], [3.113, 8.473, 7.674], [1.588, 6.663, 11.042], [8.384, 0.843, 16.238], [1.97, 3.516, 8.709], [2.842, 4.064, 9.952], [10.328, 1.296, 8.886], [8.047, 4.34, 6.506], [5.46, 2.735, 9.442], [7.188, 3.207, 7.228], [5.518, 9.542, 6.199], [4.086, 2.28, 22.471], [0.586, 0.81, 23.864], [4.243, 7.793, 19.792], [7.582, 2.28, 22.476], [5.831, 4.767, 24.241], [5.837, 7.208, 24.292], [0.448, 9.422, 15.266], [5.838, 10.017, 24.238], [6.772, 6.012, 16.242], [5.962, 2.158, 17.334], [3.954, 9.807, 18.962], [4.069, 0.647, 20.385], [6.933, 9.758, 18.205], [10.961, 4.422, 20.084], [0.583, 4.808, 22.284], [0.58, 7.531, 22.479], [0.591, 10.059, 22.28], [2.188, 1.072, 20.67], [2.338, 10.014, 24.235], [5.482, 7.654, 16.163], [4.083, 4.808, 22.286], [4.214, 4.527, 20.139], [0.584, 2.282, 22.478], [7.674, 6.621, 20.491], [4.552, 7.37, 17.817], [4.084, 7.529, 22.482], [9.332, 4.767, 24.24], [8.915, 0.795, 19.908], [7.588, 7.527, 22.473], [0.552, 0.698, 14.471], [2.738, 5.961, 17.368], [1.93, 4.556, 16.002], [2.338, 1.956, 24.288], [4.087, 0.81, 23.863], [6.574, 0.102, 16.563], [9.33, 7.212, 24.299], [8.905, 8.444, 20.56], [10.874, 2.771, 18.712], [9.342, 6.359, 16.676], [4.09, 10.054, 22.281], [7.584, 6.061, 23.868], [9.332, 3.397, 22.766], [5.996, 8.56, 20.676], [7.558, 6.927, 18.538], [5.555, 6.146, 20.275], [0.943, 5.394, 18.344], [7.583, 0.812, 23.867], [9.334, 8.647, 22.764], [4.763, 9.631, 15.916], [2.332, 4.764, 24.24], [9.338, 10.02, 24.232], [1.892, 7.739, 17.386], [2.599, 2.84, 15.194], [2.333, 8.645, 22.764], [4.127, 2.422, 19.325], [2.438, 8.346, 20.645], [2.318, 3.862, 20.688], [5.832, 1.96, 24.294], [5.833, 3.399, 22.766], [5.837, 8.645, 22.765], [2.328, 7.206, 24.294], [7.584, 10.057, 22.283], [0.579, 6.06, 23.87], [7.472, 9.945, 20.097], [3.093, 6.104, 19.42], [2.335, 3.398, 22.764], [4.081, 6.059, 23.871], [8.37, 3.192, 14.998], [9.332, 1.96, 24.293], [7.585, 4.805, 22.285], [10.931, 1.088, 19.805], [9.405, 3.323, 20.713], [3.075, 0.672, 12.078], [0.67, 2.013, 15.882], [6.124, 0.906, 20.359], [2.612, 3.171, 11.252], [5.924, 3.618, 20.714], [4.155, 3.71, 14.294], [2.462, 9.907, 16.978], [7.175, 8.787, 15.59], [8.126, 4.365, 17.852], [4.568, 10.535, 13.632], [11.088, 7.807, 19.412], [2.66, 0.563, 14.822], [3.997, 5.978, 13.174], [0.776, 10.076, 18.629], [1.912, 8.045, 10.198], [10.258, 3.944, 16.756], [6.287, 4.032, 15.132], [9.219, 7.909, 15.031], [7.545, 2.661, 19.555], [9.56, 5.969, 20.24]]}, "notes_on_the_results": {"known_limit": "Where our DFT code holds a lanthanide's 4f shell in the core, it uses pslibrary's PAW files with an added f projector. That projector was set by agreement with VASP, so a repeat in VASP isn't wholly independent. "}, "run_times": ["melt and quench of 2 cells with the learned potential PET-MAD, 64 runs (164 atoms): 2,072 to 5,028 s each on 4 vCPUs (AMD EPYC, Intel Xeon).", "r²SCAN relaxation in our DFT code, 128 runs (164 atoms): 156 to 1,005 s each on 16 vCPUs (AMD EPYC, Intel Xeon).", "HSE06 single point in our DFT code, 4 runs (164 atoms): 430 to 716 s each on 16 vCPUs (AMD EPYC, Intel Xeon)."]}